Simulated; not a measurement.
{"formula": "CuAl", "space_group": "P2_12_12_1", "property": "plasma frequency and Fermi velocity", "method": {"name": "r²SCAN", "program": "The DFT code and BoltzTraP2 26.3.1", "known_error": "In our tests on 28 metals, its plasma frequencies missed the measured ones by 13% in the median and were mostly too high, most of all in the magnets Fe and FeSn, at 1.7 and 2.6 times the measured."}, "notes": ["BoltzTraP2 interpolated the bands from 1100 irreducible k-points. The sums over the Fermi surface are at 300 K, without spin–orbit coupling. The plasma frequency is Drude's, unscreened. All electrons are taken to have one mean free path λ, which isn't calculated. Correlations that make electrons heavier are left out."], "caution": "The crystal's structure or ground state is in some doubt; see the notes after the results.", "structure": {"cell": {"a": 4.666, "b": 4.945, "c": 9.237}, "sites": [["Cu", "4a", 0.1756, 0.0016, 0.3209], ["Cu", "4a", 0.1835, 0.3146, 0.5582], ["Al", "4a", 0.1562, 0.1783, 0.0624], ["Al", "4a", 0.1629, 0.5123, 0.8043]], "relaxed_in": "r²SCAN", "starting_structure": "a calculated one from the Alexandria database"}, "values": {"plasma_frequency_eV": 3.74, "rms_fermi_velocity_1e5_m_per_s": 5.43, "resistivity_times_mean_free_path_1e-16_ohm_m2": 21.0, "lowest_plasma_frequency_eV": 3.46, "highest_plasma_frequency_eV": 3.91, "resistivity_times_mean_free_path_along_best_axis_1e-16_ohm_m2": 20.0, "resistivity_times_mean_free_path_along_worst_axis_1e-16_ohm_m2": 23.0}, "ground_state": {"method": "r²SCAN", "program": "dft", "energy_above_hull_meV_per_atom": 95, "magnetic_order": "none"}, "notes_on_the_results": {"notes": ["The plasma frequency is 3.91 eV along c, 3.85 along b and 3.46 along a, with a root mean square of 3.74. On their own k-mesh, these sums have 0.24 states per eV and atom at the Fermi level.", "The resistivity times λ is 20.0 × 10⁻¹⁶ Ω m² along b, 20.3 along c and 23.0 along a, with a harmonic mean of 21.0.", "The remaining notes are on the crystal's structure and ground state.", "The crystal lies 95 meV per atom above another structure of this formula, a measured one (COD 9017528) in space group C2/m."]}, "run_times": {"this_property": ["r²SCAN single point with band energies, 8 runs (16 atoms, 216 k-points): from 9 s (bands at 80 k-points) to 48 s (bands at 320 k-points) on 16 vCPUs (AMD EPYC), summing to 4.4 min.", "BoltzTraP2, band interpolation and Boltzmann transport, 4 runs (16 atoms, 6 bands): from 6 s (80 irreducible k-points) to 14 s (1,100 irreducible k-points) on 4 vCPUs (AMD EPYC), summing to 35 s.", "Together these used 72 vCPU-minutes."]}}